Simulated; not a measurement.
{"formula": "RbCu2SnF8", "space_group": "P-1", "property": "magnetic ground state among collinear orders", "method": {"name": "r²SCAN+U (U = 3 eV on Cu)", "program": "dft", "known_error": "It can choose the wrong order, or give one to a crystal that really has none, and on three antiferromagnets of divalent Cu in our tests, r²SCAN with a U made the strongest coupling 1.3 to 1.9 times the measured one. Its competing phases and elements may have used any of our builds. Put on one zero, their energies agreed within 0.13 meV per atom in nine of ten, but about one magnetic run in fifty ended in another state."}, "notes": ["The moments are spins alone, and a site's is that within a sphere whose radius is about 0.4 of its atom's shortest bond.", "A label such as F4 counts that element's sites, in the structure's order.", "The values with spin–orbit coupling rest on a further run, with no atom moved and the spins started along c. All the others leave it out."], "caution": "Some of these results are doubtful; see the notes after them.", "structure": {"cell": {"a": 4.981, "b": 5.319, "c": 7.749, "alpha": 72.9, "beta": 75.35, "gamma": 76.74}, "sites": [["Rb", "1a", 0, 0, 0], ["Cu", "2i", 0.4386, 0.4704, 0.2116], ["Sn", "1b", 0, 0, 0.5], ["F", "2i", 0.1562, 0.7462, 0.708], ["F", "2i", 0.2441, 0.7949, 0.3252], ["F", "2i", 0.284, 0.2322, 0.4504], ["F", "2i", 0.4166, 0.2884, 0.0204]], "relaxed_in": "r²SCAN+U (U = 3 eV on Cu)", "starting_structure": "a calculated one from the Alexandria database"}, "values": {"magnetic_order": "ferromagnetic", "kind_of_order_is_decided_in_this_method": false, "net_moment_μB_per_formula_unit": 1.0, "magnetisation_T": 0.062, "site_moments_μB": {"Cu": 0.41, "F4": 0.06}, "spin_polarisation_at_fermi_level_percent": -100, "whole_band_gap_of_the_insulating_spin_eV": 3.14, "with_spin_orbit": {"sizes_of_spin_moments_μB": {"Cu": 0.41}, "net_spin_moment_μB_per_formula_unit": 0.99}, "without_it_on_the_same_k_points": {"sizes_of_spin_moments_μB": {"Cu": 0.41}, "net_spin_moment_μB_per_formula_unit": 1.0}, "list_of_orders": [{"order": "parallel spins", "energy_meV_per_magnetic_atom": 0}, {"order": "spins opposed in none of the Cu–Cu pairs at 3.11 Å, none at 4.77 Å, none at 4.98 Å and all at 5.32 Å", "energy_meV_per_magnetic_atom": 0.6}, {"order": "spins opposed in none of the Cu–Cu pairs at 3.11 Å, all at 4.77 Å, all at 4.98 Å and all at 5.32 Å", "energy_meV_per_magnetic_atom": 0.6}, {"order": "spins opposed in none of the Cu–Cu pairs at 3.11 Å, all at 4.77 Å, all at 4.98 Å and none at 5.32 Å", "energy_meV_per_magnetic_atom": 0.6}, {"order": "spins opposed in all of the Cu–Cu pairs at 3.11 Å, none at 4.77 Å, none at 4.98 Å and none at 5.32 Å", "energy_meV_per_magnetic_atom": 33}]}, "ground_state": {"method": "r²SCAN+U", "program": "dft", "energy_above_hull_meV_per_atom": 103}, "notes_on_the_results": {"notes": ["By their coarse meshes of k-points, the list's energies can be several meV off.", "The polarisation is averaged over about 0.1 eV, and is negative since it favours the minority spin.", "The lowest calculated mixture of competing phases rests on the fitted energy of Cu, with which that metal's compounds are usually off by 0.1 eV for each of its atoms, and seldom by over 0.3. Alloys and other metal-rich compounds of Cu are left out in r²SCAN+U, and one of them might lower the mixture.", "The magnetic order is undecided, since the lowest states are too close to rank with confidence. One of them has opposed spins and no net moment, and the values are for another.", "This is the lowest state found from 18 collinear starts. The list's distances and energies, per Cu, are from rougher runs with fewer k-points, on the structure relaxed from parallel spins. With the full k-points, and relaxed only where that promised a gain, the best other state lies 0.6 meV per Cu higher. The list leaves out further states, from +1.8 up.", "The electrons with a U may settle in several states, and this is the lowest that a search found in this cell.", "The ground state's Fermi level lies about 0.2 eV above a gap of about 1.9 eV, with 1 electron between them for every 12 atoms, and about 0.2 eV below a gap of about 0.8 eV, with 1 hole between them for every 12 atoms. It is a half-metal, with its gap in the majority spin.", "The crystal comes out as a metal with its U, which suits insulators: a U favours moments, and an order of charges or orbitals that would open a gap can be missed."]}}